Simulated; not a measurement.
{"formula": "CaLa2Te4", "space_group": "I-42d", "property": "Seebeck coefficient against doping and temperature", "of": {"carriers": "electrons"}, "method": {"name": "Boltzmann equation at a constant relaxation time, on r²SCAN's bands with spin–orbit coupling and without rVV10", "program": "The DFT code and BoltzTraP2 26.3.1", "known_error": "In our only tests with gaps over 1 eV in r²SCAN, on three oxides and TiCoSb, whose gaps reach 2.2 eV, it fell short of all 14 measured coefficients, typically by a third."}, "notes": ["Each mass is that of one parabolic band with as many electrons and the same conductivity or Seebeck coefficient.", "The values without an axis are for grains of all orientations side by side.", "While one sign of carrier conducts, the coefficient depends on how the relaxation time changes with energy, and not on its length. The second set of values has scattering in proportion to the density of states, which in doped crystals missed measurements by more, nearly always falling short, and sometimes had the wrong sign.", "Doping only moves the Fermi level in the static crystal's bands, which is crude at 10²¹ per cm³. Phonon drag and polarons are left out, and whether the crystal can be so doped or so heated isn't calculated.", "The remaining notes are on the crystal's structure and ground state.", "The gap in r²SCAN+rVV10 is typically 20 to 30% too narrow, by our tests.", "With spin–orbit coupling a gap in r²SCAN+rVV10 is usually too narrow, so it needn't be nearer the real one than the gap without."], "values": {"net_doping_per_cm3": [1e+18, 1e+19, 1e+20, 1e+21], "seebeck_coefficient_microvolt_per_K": {"300 K": [-424, -238, -131, -74], "600 K": [-617, -423, -255, -123], "900 K": [-708, -515, -325, -156]}, "seebeck_coefficient_with_scattering_by_density_of_states_microvolt_per_K": {"300 K": [-349, -158, -2, -36], "600 K": [-470, -274, -97, -34], "900 K": [-556, -363, -175, -49]}, "seebeck_coefficient_by_axis_microvolt_per_K": {"a": {"300 K": [-418, -230, -119, -84], "600 K": [-615, -421, -258, -134], "900 K": [-713, -522, -333, -167]}, "c": {"300 K": [-433, -248, -142, -62], "600 K": [-619, -424, -252, -111], "900 K": [-703, -507, -315, -143]}}, "conductivity_over_relaxation_time_1e18_per_ohm_m_s": {"300 K": [0.045, 0.43, 3.0, 22], "600 K": [0.028, 0.28, 2.5, 20], "900 K": [0.021, 0.21, 2.0, 17]}, "conductivity_over_relaxation_time_by_axis_1e18_per_ohm_m_s": {"a": {"300 K": [0.037, 0.35, 2.3, 17], "600 K": [0.022, 0.22, 1.9, 16], "900 K": [0.017, 0.17, 1.6, 14]}, "c": {"300 K": [0.06, 0.58, 4.5, 32], "600 K": [0.041, 0.4, 3.7, 28], "900 K": [0.03, 0.3, 2.8, 23]}}, "undoped_seebeck_coefficient_microvolt_per_K": {"600 K": 181, "900 K": 137}, "undoped_seebeck_coefficient_with_scattering_by_density_of_states_microvolt_per_K": {"600 K": 33, "900 K": 166}, "undoped_seebeck_coefficient_by_axis_microvolt_per_K": {"a": {"600 K": 509, "900 K": 346}, "c": {"600 K": -763, "900 K": -427}}, "undoped_conductivity_over_relaxation_time_1e18_per_ohm_m_s": {"600 K": 1.4e-05, "900 K": 0.002}, "undoped_conductivity_over_relaxation_time_by_axis_1e18_per_ohm_m_s": {"a": {"600 K": 1.6e-05, "900 K": 0.0022}, "c": {"600 K": 1.1e-05, "900 K": 0.0016}}, "undoped_carriers_of_each_sign_per_cm3": {"600 K": 210000000000000.0, "900 K": 3.9e+16}, "fermi_level_above_the_conduction_band_bottom_eV": {"300 K": [-0.06, 0.01, 0.1, 0.23], "600 K": [-0.21, -0.09, 0.04, 0.21], "900 K": [-0.41, -0.23, -0.04, 0.17]}, "conductivity_mass_in_electron_masses": {"300 K": [0.62, 0.66, 0.93, 1.3], "600 K": [0.99, 1.0, 1.1, 1.4], "900 K": [1.3, 1.3, 1.4, 1.7]}, "seebeck_mass_in_electron_masses": {"300 K": [0.58, 0.61, 1.1, 2.5], "600 K": [1.3, 1.3, 1.6, 2.3], "900 K": [1.8, 1.8, 1.9, 2.2]}, "highest_power_factor_over_relaxation_time_1e10_W_per_m_K2_s": {"300 K": 14, "600 K": 31, "900 K": 41}, "doping_at_that_power_factor_per_cm3": {"300 K": 6e+20, "600 K": 8e+20, "900 K": 9e+20}, "seebeck_coefficient_at_that_power_factor_microvolt_per_K": {"300 K": -98, "600 K": -140, "900 K": -167}, "with_a_coefficient_of_at_least_100_microvolt_per_K": {"highest_power_factor_over_relaxation_time_1e10_W_per_m_K2_s": {"300 K": 14}, "doping_at_that_power_factor_per_cm3": {"300 K": 6e+20}, "seebeck_coefficient_at_that_power_factor_microvolt_per_K": {"300 K": -101}}, "gap_of_these_bands_eV": 1.31}, "structure": {"cell": {"a": 9.598, "c": 9.735}, "sites": [["Ca", "4a", 0, 0, 0], ["La", "8d", 0.3739, 0.25, 0.125], ["Te", "16e", 0.0738, 0.1798, 0.3021]], "relaxed_in": "r²SCAN+rVV10", "starting_structure": "a calculated one from the Materials Project"}, "ground_state": {"method": "r²SCAN+rVV10", "program": "dft", "energy_above_hull_meV_per_atom": 19, "magnetic_order": "none"}, "notes_on_the_results": {"notes": ["The bands have a gap of 1.31 eV, against a gap of 1.57 eV without spin–orbit coupling. r²SCAN puts empty f bands too low and filled ones too high, so these results would be unreliable if the narrow f bands of La lay near a band edge, which this calculation doesn't tell.", "Within 0.3 eV of their bottom, the conduction bands have minima at Γ (one valley), at Γ (one valley, 0.10 eV higher), at Γ (one valley, 0.18 eV higher) and at Γ (one valley, shared by 2 bands, 0.28 eV higher).", "The sums count the calculated bands' states within 1.2 eV of the band edges, with BoltzTraP2's limit on the Fermi function's argument (fd._FD_XMAX) set to 60. For the second set, our script finds the mean squared velocity at each energy in bins of 0.005 meV, on up to eight randomly shifted k-meshes. Some of the higher conduction bands in that range were left out, which can make the values at 900 K slightly off.", "BoltzTraP2 interpolated the bands from 99 k-points that symmetry leaves distinct, and misses further points near the edges by about 1 meV. As a check, the sums were repeated with those further points in the interpolation, with other random shifts. That changes the given tables of Seebeck coefficients and conductivities by 1% or less, with a coefficient's size taken as at least 86 μV/K and at most 500.", "The undoped values hang on the gap, and the coefficient above all on the assumption that electrons and holes have the same relaxation time. At 600 and 900 K they hold only for a perfect crystal, since a real one's defects can outnumber so few carriers. At 300 K so few carriers cross the gap that they aren't given.", "The highest power factor is sought among the dopings of 10¹⁷ to 10²¹ per cm³ that give the coefficient the carriers' own sign, and leave the Fermi level within 0.5 eV of the gap. At 300 K its coefficient is under 100 μV/K in size, so the carriers' own conduction of heat would leave a poor thermoelectric."]}, "run_times": {"this_property": ["r²SCAN single point, 2 runs (14 atoms): 15 s (3×3×3 k-mesh) and 33 s (5×5×5 k-mesh) on 4 vCPUs (AMD EPYC).", "r²SCAN single point with band energies (14 atoms, 3×3×3 k-mesh, bands at 37 k-points): 16 s on 16 vCPUs (AMD EPYC).", "r²SCAN single point with band energies, 4 runs (14 atoms, 3×3×3 k-mesh): from 25 s (bands at 10 k-points) to 29 s (bands at 13 k-points) on 4 vCPUs (AMD EPYC), summing to 1.8 min.", "r²SCAN+SOC single point with band energies, 3 runs (14 atoms, 3×3×3 k-mesh): from 23 s (bands at 18 k-points) to 2.0 min (bands at 71 k-points) on 16 vCPUs, summing to 3.0 min.", "BoltzTraP2, band interpolation and Boltzmann transport, 2 runs (14 atoms, 46 bands): 26 s (99 irreducible k-points) and 26 s (123 irreducible k-points) on 4 vCPUs (AMD EPYC).", "BoltzTraP2, band interpolation and search for valleys (14 atoms, 46 bands, 99 irreducible k-points): 3 s on 4 vCPUs (Intel Xeon).", "Together these used 67 vCPU-minutes."]}}